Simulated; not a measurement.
{"formula": "RbK2Mg3H9", "space_group": "R-3m", "property": "orbital make-up of the electronic states", "method": {"name": "r²SCAN, with Löwdin's projections of the states", "program": "our DFT code", "known_error": "In our tests on 61 crystals, our DFT code and VASP agreed within 0.05 eV on a centre and 1 point on a share nine times in ten, but another choice of orbitals often changes a share by 10 to 60% of itself, and typically moves a centre by 0.1 eV, or by 0.3 for an early metal's d and 0.7 for a metal's p."}, "notes": ["Our DFT code projects the states on free atoms' orbitals, made orthogonal by Löwdin's method, and our own script averages over energy, so counts and shares are approximate.", "A shell's centre is the mean energy of the middle 80% of its filled states, over all its element's atoms, and its marks are the means around their 10% and 90% points. Its count includes its share of the bonds, so a formally empty shell has one too.", "Energies are from the valence-band top, and states are counted down to −12 eV, or −17 for Rb 4p and K 3p. A shell may have gaps between its marks, so its centre is a mean and needn't be a level. Weight in a distant band can pull a mark far out, and the centre too.", "The shares of the highest filled and the lowest empty state are means over any states that are degenerate with them. Those within 0.3 eV can differ, since a flatter band nearby can outweigh that state.", "These states are calculated without spin–orbit coupling, which would split Rb 4p.", "The remaining notes are on the crystal's structure and ground state.", "The gap in r²SCAN is typically 20 to 30% too narrow, by our tests."], "caution": "Some of these results are doubtful; see the notes after them.", "values": {"filled_shells": {"Rb 4p": {"electrons_per_atom": 6.0, "centre_eV": -10.14, "lower_mark_eV": -10.2, "upper_mark_eV": -10.1}, "K 3p": {"electrons_per_atom": 6.0, "centre_eV": -13.13, "lower_mark_eV": -13.2, "upper_mark_eV": -13.1}, "H 1s": {"electrons_per_atom": 1.7, "centre_eV": -1.76, "lower_mark_eV": -4.0, "upper_mark_eV": -0.4}}, "shares_within_0.3_eV_of_the_valence_band_top_percent": {"H 1s": 97, "the rest": 3}, "shares_within_0.3_eV_of_the_conduction_band_bottom_percent": {"H 1s": 3, "the rest": 97}, "shares_of_the_highest_filled_state_percent": {"H 1s": 98, "the rest": 2}, "shares_of_the_lowest_empty_state_percent": {"the rest": 100}}, "structure": {"cell": {"a": 5.854, "c": 21.869}, "sites": [["Rb", "3a", 0, 0, 0], ["K", "6c", 0, 0, 0.2143], ["Mg", "3b", 0, 0, 0.5], ["Mg", "6c", 0, 0, 0.3789], ["H", "9e", 0.5, 0, 0], ["H", "18h", 0.1461, 0.8539, 0.5584]], "relaxed_in": "r²SCAN", "starting_structure": "a calculated one, made by putting other elements into a structure from the Materials Project or the Crystallography Open Database and relaxing it with the learned potential PET-OMat"}, "ground_state": {"method": "r²SCAN", "program": "our DFT code", "energy_above_hull_meV_per_atom": 24, "magnetic_order": "none"}, "notes_on_the_results": {"notes": ["The highest energy at which Rb 4p holds most of the states is −10.04 eV, and the next band begins 4.60 eV above that. The highest energy at which K 3p holds most of the states is −13.04 eV, and the next band begins 2.80 eV above that.", "The rest of the states lies in shells that aren't named, such as most elements' outer s, or in no orbital, as between the atoms. At the conduction-band bottom it is so large that the named shells are a poor description. Most metals' empty p shells aren't projected on, so their neighbours' counts and shares take in part of that weight."]}, "run_times": {"this_property": ["Our DFT code, r²SCAN single point with density of states (15 atoms, 5×5×5 k-mesh, 11×11×11 k-mesh for the density of states): 8 s on 16 vCPUs (AMD EPYC)."]}}